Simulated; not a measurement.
{"formula": "CoSc2TiO6", "space_group": "R3", "property": "electric field gradients and quadrupole couplings", "method": {"name": "r²SCAN+U (U = 2.3 eV on Co and 1.4 eV on Ti)", "program": "dft", "known_error": "In our tests on 74 crystals, none a known magnet or with a U, 83 quadrupole couplings lay typically 10% from the measured ones, but small ones can be far off, and in four salts with nearly degenerate d orbitals Fe's Mössbauer splittings were mostly 1.6 to 3 times too large."}, "notes": ["The gradients are for atoms at rest. Vzz is the tensor's principal value of largest size. A coupling is the size of eQVzz/h, for the isotope's tabulated quadrupole moment Q (Stone, IAEA, INDC(NDS)-0833, 2021). A site's number counts its element's sites in the structure's order.", "The gradients are those of the magnetic state, whose order, uneven filling of the orbitals or slight distortion can give a site a gradient or an asymmetry that the structure's symmetry forbids. Where it makes a site's atoms differ, the largest is given. An NQR line leaves out the hyperfine field of that order, which would split it.", "The remaining notes are on the crystal's structure and ground state.", "In our tests on oxides, the gap in r²SCAN with a U missed measured ones by 0.5 eV on average, and was about as often too wide as too narrow.", "r²SCAN+U can choose the wrong magnetic order, or give one to a crystal that really has none."], "caution": "Some of these results are doubtful; see the notes after them.", "values": {"sites": {"Co": {"Vzz_1e21_V_per_m2": 8.91, "asymmetry": 0.0, "isotope": "59Co", "quadrupole_coupling_size_MHz": 90.5, "highest_NQR_line_MHz": 19.4}, "Sc1": {"Vzz_1e21_V_per_m2": 2.82, "asymmetry": 0.0, "Vzz_axis": "along c", "isotope": "45Sc", "quadrupole_coupling_size_MHz": 15.0, "highest_NQR_line_MHz": 3.22}, "Sc2": {"Vzz_1e21_V_per_m2": 0.77, "asymmetry": 0.0, "Vzz_axis": "along c", "isotope": "45Sc", "quadrupole_coupling_size_MHz": 4.11, "highest_NQR_line_MHz": 0.88}, "Ti": {"Vzz_1e21_V_per_m2": 1.78, "asymmetry": 0.0, "isotope": "49Ti", "quadrupole_coupling_size_MHz": 10.7, "highest_NQR_line_MHz": 2.28}, "O1": {"Vzz_1e21_V_per_m2": 3.6, "asymmetry": 0.4, "isotope": "17O", "quadrupole_coupling_size_MHz": 2.23, "highest_NQR_line_MHz": 0.65}, "O2": {"Vzz_1e21_V_per_m2": 2.07, "asymmetry": 0.9, "isotope": "17O", "quadrupole_coupling_size_MHz": 1.28, "highest_NQR_line_MHz": 0.344}}}, "structure": {"cell": {"a": 5.218, "c": 14.017}, "sites": [["Co", "3a", 0, 0, 0], ["Sc", "3a", 0, 0, 0.2162], ["Sc", "3a", 0, 0, 0.7144], ["Ti", "3a", 0, 0, 0.5065], ["O", "9b", 0.0029, 0.7104, 0.6072], ["O", "9b", 0.0066, 0.3671, 0.7787]], "relaxed_in": "r²SCAN+U (U = 2.3 eV on Co and 1.4 eV on Ti)", "starting_structure": "a calculated one from the Alexandria database"}, "ground_state": {"method": "r²SCAN+U", "program": "dft", "energy_above_hull_meV_per_atom": 22, "magnetic_order": "antiferromagnetic"}, "notes_on_the_results": {"notes": ["Where the asymmetry is near 1, Vzz's sign and axis say little.", "The remaining notes are on the crystal's structure and ground state.", "The electrons with a U may settle in several states, and this is the lowest that a search found in this cell."]}, "run_times": {"this_property": ["r²SCAN+U single point with electric field gradients (20 atoms, 196 k-points, spin-polarised): 22 s on 16 vCPUs (AMD EPYC)."]}}